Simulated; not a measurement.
{"formula": "LaAu8Zn4", "space_group": "I4/mmm", "property": "Mössbauer parameters", "of": {"nucleus": "197Au"}, "method": {"name": "r²SCAN", "program": "dft", "known_error": "Those of linear gold(I) were 11 to 38% too small, and those of square-planar gold(III) up to 1.9 mm/s off, most of all where the measured one is near zero."}, "notes": ["Spin–orbit coupling is left out, which can move the gradients at and beside Au. In our tests it moved some heavy elements' by next to nothing, and Bi's in Bi₂Se₃ by over half."], "caution": "Some of these results are doubtful; see the notes after them.", "values": {"sites": {"Au1": {"isomer_shift_mm_per_s": null, "quadrupole_splitting_mm_per_s": 1.15, "Vzz_1e21_V_per_m2": 10.8, "asymmetry": 0.15, "Vzz_axis": "at right angles to c (along its bonds to Au and La)"}, "Au2": {"isomer_shift_mm_per_s": null, "quadrupole_splitting_mm_per_s": -0.82, "Vzz_1e21_V_per_m2": -7.58, "asymmetry": 0.37, "Vzz_axis": "at right angles to c"}}}, "structure": {"cell": {"a": 9.281, "c": 5.367}, "sites": [["La", "2a", 0, 0, 0], ["Au", "8i", 0.3367, 0, 0], ["Au", "8j", 0.2804, 0.5, 0], ["Zn", "8f", 0.25, 0.25, 0.25]], "relaxed_in": "r²SCAN", "starting_structure": "a calculated one from the Alexandria database"}, "ground_state": {"method": "r²SCAN", "program": "dft", "energy_above_hull_meV_per_atom": 3, "magnetic_order": "none"}, "notes_on_the_results": {"notes": ["The parameters are for atoms at rest. Velocities are for the γ ray of 77.3 keV. The splitting has the sign of eQVzz, for the ground level's tabulated quadrupole moment Q of +547 mb (Stone, IAEA, INDC(NDS)-0833, 2021). A site's number counts its element's sites in the structure's order.", "At Au1 the isomer shift comes out as +2.05 mm/s.", "At Au2 the isomer shift comes out as +2.01 mm/s.", "At Au2, a coarser mesh of k-points changes the quadrupole splitting by 0.05 mm/s.", "By Löwdin's projections in the DFT code, Au1's d orbitals hold 9.76 electrons, and dxy + dx²−y² − (dxz + dyz)/2 − dz² is +0.02, with z along the axis of Vzz; Au2's d orbitals hold 9.74 electrons, and dxy + dx²−y² − (dxz + dyz)/2 − dz² is +0.01, with z along the axis of Vzz. These counts move charge from anions to cations, so they compare only between sites with like neighbours, and to about 0.03 electron. A positive imbalance makes Vzz more positive, but uneven p orbitals, which aren't counted, often outweigh it.", "The isomer shift is against a source in Pt, from the density at the nucleus by a straight line that is fitted to the measured shifts of 12 sites. It misses those by nearly a fifth of their range, so the shift isn't given as a value."]}, "run_times": {"this_property": ["r²SCAN single point with electric field gradients (13 atoms, 864 k-points): 92 s on 4 vCPUs (Intel Xeon).", "r²SCAN single point with electric field gradients on a coarser k-mesh as a check (13 atoms, 384 k-points): 43 s on 4 vCPUs (Intel Xeon).", "r²SCAN single point (13 atoms, 384 k-points): 43 s on 4 vCPUs (AMD EPYC).", "Together these used 12 vCPU-minutes."]}}